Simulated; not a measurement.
{"formula": "K3IBr6", "space_group": "P2_1/c", "property": "relaxed structure and formation energy", "method": {"name": "r²SCAN+rVV10", "program": "dft"}, "notes": ["A learned potential took the relaxation's first steps, and DFT finished it. No distortion of lower symmetry was looked for, except any that an order of spins or orbitals brings, so the crystal may be unstable against one.", "The values with spin–orbit coupling rest on a further run, with no atom moved. All the others leave it out.", "The hull is built from a list of measured and predicted phases of these elements, in the same method. Most of those were relaxed by a learned potential and then loosely by DFT, which in a few left the potential's cell as it was.", "A label such as K1 counts that element's sites, in the structure's order.", "The formation energy is relative to bcc K, solid I₂ and solid Br₂.", "Our list of phases has no other structure of this formula, so none was compared.", "The gap of a halide in r²SCAN+rVV10 is typically 25 to 35% too narrow, by our tests.", "With spin–orbit coupling a gap in r²SCAN+rVV10 is usually too narrow, so it needn't be nearer the real one than the gap without."], "structure": {"cell": {"a": 5.067, "b": 8.655, "c": 16.903, "beta": 102.72}, "sites": [["K", "2a", 0, 0, 0], ["K", "4e", 0.1641, 0.1819, 0.7217], ["I", "2d", 0.5, 0, 0.5], ["Br", "4e", 0.0796, 0.1427, 0.3994], ["Br", "4e", 0.2788, 0.539, 0.6905], ["Br", "4e", 0.417, 0.7298, 0.4167]], "relaxed_in": "r²SCAN+rVV10", "before_relaxation": {"source": "a calculated one from the Alexandria database", "space_group": "P2_1/c", "cell": {"a": 5.282, "b": 8.751, "c": 17.942, "beta": 105.41}, "sites": [["K", "2a", 0, 0, 0], ["K", "4e", 0.1796, 0.1696, 0.7287], ["I", "2d", 0.5, 0, 0.5], ["Br", "4e", 0.0939, 0.1518, 0.4003], ["Br", "4e", 0.252, 0.529, 0.6887], ["Br", "4e", 0.3988, 0.7363, 0.4165]]}}, "values": {"formation_energy_eV_per_atom": -1.184, "energy_above_hull_meV_per_atom": 48, "cohesive_energy_eV_per_atom": 2.49, "band_gap_eV": 1.88, "gap_is_direct": false, "least_direct_gap_eV": 1.93, "density_g_per_cm3": 3.32, "volume_Å3_per_atom": 36.16, "magnetic_order": "none", "formation_energy_with_spin_orbit_eV_per_atom": -1.182, "band_gap_with_spin_orbit_eV": 1.77, "least_direct_gap_with_spin_orbit_eV": 1.82, "dimensions_of_bonding": 3, "is_polar": false, "nearest_neighbours_Å": {"I–Br": 2.71, "K–Br": 3.14}, "neighbours": {"K1": "8 Br at 3.24 to 3.59 Å [distorted KBr₈ hexagonal bipyramid]", "K2": "7 Br at 3.14 to 3.57 Å", "I": "4 Br at 2.71 Å [IBr₄ square, angles 87 to 93°]", "Br1": "1 I at 2.71 Å and 3 K (1 at 3.48, 1 at 3.53 and 1 at 3.59 Å)", "Br2": "4 K at 3.14 to 3.24 Å", "Br3": "1 I at 2.71 Å and 4 K (2 at 3.42, 1 at 3.57 and 1 at 3.58 Å)"}, "lowest_mixture_of_other_formulas": [{"formula": "KBr3", "space_group": "Pnma", "share_of_atoms": 0.4, "formation_energy_eV_per_atom": -1.036, "structure_is_by_analogy": true}, {"formula": "KIBr2", "space_group": "P2_1/c", "share_of_atoms": 0.4, "formation_energy_eV_per_atom": -1.054, "structure_is_by_analogy": true}, {"formula": "KBr", "space_group": "Fm-3m", "share_of_atoms": 0.2, "formation_energy_eV_per_atom": -1.979, "structure_is_from": "the Materials Project"}], "energy_above_that_mixture_meV_per_atom": 48}, "notes_on_the_results": {"notes": ["No moments survive from a start with parallel spins.", "The band gap is indirect, from the zone-boundary point k = (0.5, 0, 0) to Γ. The least direct gap lies at a point near k = (0.22, 0.24, −0.64). Here k is in the reciprocal axes of the conventional cell."], "on_the_method": {"known_error": "On compounds with a large volume per atom in our tests, it missed measured formation enthalpies by 0.06 eV per atom and volumes by 1.7% on average. Its competing phases and elements may have used any of our builds. Put on one zero, their energies agreed within 0.13 meV per atom in nine of ten, but about one magnetic run in fifty ended in another state."}}, "run_times": {"relaxation_and_ground_state": ["The learned potential PET-MAD, first guess at the structure, which DFT may not use (20 atoms): 15 s on 4 vCPUs (AMD EPYC).", "r²SCAN+rVV10 single point (20 atoms, 12 k-points, spin-polarised): 9 s on 16 vCPUs (Intel Xeon).", "r²SCAN+rVV10 single point (20 atoms, 12 k-points): 28 s on 4 vCPUs (Intel Xeon).", "r²SCAN+rVV10 relaxation, 2 runs (20 atoms): 18 s (60 k-points, 2 steps) and 19 s (12 k-points, 8 steps) on 16 vCPUs (Intel Xeon).", "r²SCAN+rVV10 single point with band energies, 2 runs (20 atoms, 16 k-points): 16 s (bands at 43 k-points) and 17 s (bands at 36 k-points) on 16 vCPUs (Intel Xeon).", "r²SCAN+rVV10+SOC single point with band energies, 2 runs (20 atoms, 12 k-points): 29 s (with a search for the band edges over many further k-points) and 30 s (bands at 15 k-points) on 16 vCPUs (Intel Xeon).", "Together these used 40 vCPU-minutes."]}}